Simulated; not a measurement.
{"formula": "LiHfSnS4", "space_group": "Imma", "property": "relaxed structure and formation energy", "method": {"name": "r²SCAN", "program": "dft", "known_error": "On compounds other than oxides and halides in our tests, it missed measured formation enthalpies by 0.06 eV per atom and volumes by 1.6% on average. Its competing phases and elements may have used any of our builds. Put on one zero, their energies agreed within 0.13 meV per atom in nine of ten, but about one magnetic run in fifty ended in another state."}, "notes": ["A learned potential took the relaxation's first steps, and DFT finished it. No distortion of lower symmetry was looked for, except any that an order of spins or orbitals brings, so the crystal may be unstable against one.", "The values with spin–orbit coupling rest on a further run, with no atom moved. All the others leave it out.", "The hull is built from a list of measured and predicted phases of these elements, in the same method. Most of those were relaxed by a learned potential and then loosely by DFT, which in a few left the potential's cell as it was.", "In our tests the cohesive energies of 22 transition metals missed by 0.4 eV per atom on average, and a compound carries its elements' errors in proportion.", "The states at the Fermi level are averaged over about 0.1 eV.", "A label such as S1 counts that element's sites, in the structure's order.", "The formation energy is relative to bcc Li, hcp Hf, grey Sn and orthorhombic S₈.", "Our list of phases has no other structure of this formula, so none was compared."], "structure": {"cell": {"a": 7.448, "b": 7.597, "c": 11.005}, "sites": [["Li", "4e", 0, 0.25, 0.625], ["Hf", "4c", 0.25, 0.25, 0.25], ["Sn", "4a", 0, 0, 0], ["S", "8h", 0, 0.017, 0.2428], ["S", "8i", 0.25, 0.25, 0.4802]], "relaxed_in": "r²SCAN", "before_relaxation": {"source": "a calculated one from the Alexandria database", "space_group": "Imma", "cell": {"a": 7.449, "b": 7.643, "c": 11.116}, "sites": [["Li", "4e", 0, 0.25, 0.6256], ["Hf", "4c", 0.25, 0.25, 0.25], ["Sn", "4a", 0, 0, 0], ["S", "8h", 0, 0.0173, 0.2428], ["S", "8i", 0.2474, 0.25, 0.4785]]}}, "values": {"formation_energy_eV_per_atom": -1.275, "energy_above_hull_meV_per_atom": 37, "cohesive_energy_eV_per_atom": 4.56, "band_gap_eV": 0.0, "states_at_fermi_level_per_eV_per_atom": 0.25, "unenhanced_sommerfeld_coefficient_mJ_per_K2_per_mol_of_atoms": 0.59, "density_g_per_cm3": 4.61, "volume_Å3_per_atom": 22.24, "magnetic_order": "none", "formation_energy_with_spin_orbit_eV_per_atom": -1.271, "band_gap_with_spin_orbit_eV": 0.0, "states_at_fermi_level_with_spin_orbit_per_eV_per_atom": 0.25, "dimensions_of_bonding": 3, "is_polar": false, "nearest_neighbours_Å": {"Li–S": 2.45, "Hf–S": 2.53, "Sn–S": 2.67}, "neighbours": {"Li": "4 S (2 at 2.45 and 2 at 2.50 Å) [LiS₄ tetrahedron, angles 99 to 112°]", "Hf": "6 S (2 at 2.53 and 4 at 2.57 Å) [HfS₆ octahedron]", "Sn": "6 S (4 at 2.67 and 2 at 2.68 Å) [SnS₆ octahedron, angles 83 to 97°]", "S1": "1 Li at 2.50 Å, 2 Hf at 2.57 Å and 1 Sn at 2.68 Å", "S2": "1 Li at 2.45 Å, 1 Hf at 2.53 Å and 2 Sn at 2.67 Å"}, "shortest_distances_of_other_pairs_Å": {"Hf–Hf": 3.72, "Sn–Sn": 3.8, "Hf–Sn": 3.83}, "lowest_mixture_of_other_formulas": [{"formula": "Li2HfS3", "space_group": "C2/m", "share_of_atoms": 0.429, "formation_energy_eV_per_atom": -1.739, "structure_is_from": "Alexandria"}, {"formula": "HfSnS3", "space_group": "Pnma", "share_of_atoms": 0.357, "formation_energy_eV_per_atom": -1.292, "structure_is_from": "the Materials Project"}, {"formula": "SnS2", "space_group": "P-3m1", "share_of_atoms": 0.214, "formation_energy_eV_per_atom": -0.492, "structure_is_from": "the Materials Project"}], "energy_above_that_mixture_meV_per_atom": 37}, "notes_on_the_results": {"notes": ["Through its 4 S, Li shares corners with 6 Hf and 6 Sn. Through its 6 S, Hf shares edges with 2 Hf and 4 Sn, and corners with 6 Li. Through its 6 S, Sn shares edges with 4 Hf and 2 Sn, and corners with 6 Li.", "No lower state came from starting with parallel or opposed spins.", "Its electrons could fill whole bands, but these overlap the next by at least 1.84 eV."]}, "run_times": {"relaxation_and_ground_state": ["The learned potential PET-MAD, first guess at the structure, which DFT may not use (14 atoms): 11 s on 4 vCPUs (AMD EPYC).", "r²SCAN single point, 3 runs (14 atoms): from 7 s (3×3×3 k-mesh, spin-polarised) to 17 s (5×5×5 k-mesh, light settings) on 4 vCPUs, summing to 40 s.", "r²SCAN single point, 9 runs: from 6 s (14 atoms, 5×5×5 k-mesh, spin-polarised, light settings) to 34 s (28 atoms, 64 k-points, spin-polarised, light settings) on 16 vCPUs, summing to 2.5 min.", "r²SCAN relaxation (14 atoms, 5×5×5 k-mesh, 6 steps): 20 s on 16 vCPUs (Intel Xeon).", "r²SCAN single point with band energies (14 atoms, 144 k-points, bands at 153 k-points): 17 s on 16 vCPUs (Intel Xeon).", "r²SCAN single point with density of states (14 atoms, 4×4×4 k-mesh, 8×8×8 k-mesh for the density of states): 22 s on 16 vCPUs (Intel Xeon).", "r²SCAN+SOC single point with density of states (14 atoms, 4×4×4 k-mesh, 8×8×8 k-mesh for the density of states): 43 s on 16 vCPUs (Intel Xeon).", "Together these used 71 vCPU-minutes."]}}